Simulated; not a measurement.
{"title": "H₂O breaking the Si–Ge back bond of (*Ge)(*Si)Si(OH)₂, with a second H₂O as the proton's relay, on Si₀.₅Ge₀.₅(100)-(2×1), with one H on each dimer atom (after 1 H₂O), at site 2", "sort": "cleavage of a back bond", "process": "chemical etching, by neutral molecules or atoms in a vacuum, with no ions, light or solvent", "equation": "(*Ge)(*Si)Si(OH)₂ + H₂O(g) + H₂O(g) → (*Si)Si(OH)₃ + *GeH + H₂O(g)", "notation": "A star marks an atom that is bound to the rest of the solid, a dot a dangling bond, and (g) one molecule or atom in the gas.", "surface": "Si₀.₅Ge₀.₅(100)-(2×1), with one H on each dimer atom. On the reacting Si atom, OH took the place of H. The surface had already been through (*Ge)(*GeH)(*Si)Si(OH) + H₂O(g) → (*Ge)(*Si)Si(OH)₂ + *GeH₂. Each earlier step gave the lowest such product that a search found, whatever its barrier.", "molecules": ["H₂O, water"], "series": [{"series": "A molecule breaks one of a surface atom's bonds (the etchant: H₂O; the surface: Si₀.₅Ge₀.₅(100)-(2×1), with one H on each dimer atom; the site: 2; the bond: to *Ge (a back bond); the atom's end groups: (OH)₂; the atom's bonds to the solid: 2; the earlier steps: 1 × H₂O)", "what_changes": "the proton's relay", "here": "H₂O"}, {"series": "A molecule breaks one of a surface atom's bonds (the etchant: H₂O; the proton's relay: H₂O; the surface: Si₀.₅Ge₀.₅(100)-(2×1), with one H on each dimer atom; the site: 2; the atom's end groups: (OH)₂; the atom's bonds to the solid: 2; the earlier steps: 1 × H₂O; the kind of bond: one to the solid)", "what_changes": "the bond", "here": "to *Ge (a back bond)"}, {"series": "A molecule breaks one of a surface atom's bonds (the etchant: H₂O; the proton's relay: H₂O; the atom's end groups: (OH)₂; the atom's bonds to the solid: 2; the earlier steps: 1 × H₂O; the kind of bond: one to the solid)", "what_changes": "the surface and its site, and where an atom has unlike bonds the one that breaks", "here": "Si₀.₅Ge₀.₅(100)-(2×1), with one H on each dimer atom; site 2; (*Ge)(*Si)Si(OH)₂; bond to *Ge (a back bond)"}, {"series": "A molecule breaks one of a surface atom's bonds (the etchant: H₂O; the proton's relay: H₂O; the surface: Si₀.₅Ge₀.₅(100)-(2×1), with one H on each dimer atom; the site: 2; the atom's end groups at first: (OH); the kind of bond: one to the solid; the earlier steps' gas: H₂O)", "what_changes": "the number of earlier steps on that atom, and where an atom has unlike bonds the one that breaks", "here": "1, (*Ge)(*Si)Si(OH)₂, bond to *Ge (a back bond)"}], "method": {"slab": "The slab was cut from the bulk crystal, with 7 atomic layers and an H-capped back. The lowest 2 layers and their H are held. For this record DFT relaxed all but the 32 held atoms of the slab's 84 (Ge₂₈Si₂₈H₂₆O₂), in a periodic cell of 11.07 by 11.07 Å at 90° (1.22 nm²) that is 27.5 Å high. The cell's sides and the held atoms' places were set beforehand, with our DFT code, another plane-wave PAW code.", "dft": "Plane-wave PAW DFT in VASP 6.6.1, with a cutoff of 500 eV, a 2×2 mesh of k-points shifted from Γ by 0.5 and 0.5 of a step, Gaussian smearing of 0.01 eV and a dipole correction. Each gas is one molecule in a box, at the same cutoff. The PAW datasets are VASP's Ge_GW, Ge_d, H_GW, O_GW_new and Si, whose projectors are applied in real space on slabs. Of an element's two, the one with the d shell as valence is for its atoms in the bonds that the search named, those that leave, those bound to N, O or F before the step, and a gas's. Structures were converged on r²SCAN+rVV10's own forces, to 0.03 eV/Å unless a doubt says otherwise, by our optimiser, in which a learned potential only chooses the next point. Each energy is then a single point from a fresh start, with its total moment held at a whole number. Where a closed shell on a slab had orbitals that polarise easily, or a narrow gap, a start with opposed moments was tried too, and a triplet if that won, if the gap was narrow or, in r²SCAN+rVV10, if one atom had filled and empty levels close together. A molecule with a small gap was tried at other total moments. Other methods began from r²SCAN+rVV10's moments, and on a slab kept an open shell's total. The lowest state is given, and that search can miss a lower one. The values in HSE06-D3(BJ), rev-vdW-DF2 and RPBE are such single points on r²SCAN+rVV10's structures, and not those methods' own minima or saddles. RPBE has no dispersion term, so can put a state that dispersion binds, as it does a large adsorbed molecule, far too high. Short launches in RPBE start each run, seed its spins, and print the charges of r²SCAN+rVV10's orbitals, which they then hold still. Their energies and forces, of which VASP can warn, aren't used. HSE06's exact exchange is on VASP's coarser grid (PRECFOCK = Fast), which by an estimate puts about 1% of such cases off by 0.02 to 0.05 eV, or over 10% of a small value.", "search": "Paths were searched with the potential PET-MAD (PET-MAD-S 1.6, learned from r²SCAN without spin), with D3(BJ) added. From 1 choice of reacting atoms it relaxed 402 poses with the bonds half made, tried to climb from 42 of them to saddles, and drove the bonds from 30 other starts, and found 10 paths, repeats included. 6 of the lowest paths were then tried in DFT. The record gives one that runs downhill from the gas if there is one, and otherwise the lowest, preferring those without side reactions. Each saddle has a negative curvature in DFT, and was followed down on both sides. A lower path, or another reaction altogether, may exist. Any barrier between the gas and the path's start wasn't searched for in DFT. Beside those counts, a second search from 35 new starts, with another learned potential, offered DFT one further path. The lowest product was also sought by a second search, from new starts. Adsorbed forms were then sought again, by 238 relaxations on PET-MAD, this time also keeping those in which a proton passes to a base. DFT relaxed none of the new forms.", "clusters": "A value “on a cluster” is the slab's in HSE06-D3(BJ), plus the named method's less HSE06-D3(BJ)'s on H18Ge4O4Si2, which is cut from each structure around the reacting atoms, with H on its 11 cut bonds. A gas is its own cluster. Those runs are PySCF's, all-electron and scalar-relativistic (X2C), with density fitting and no counterpoise correction. The functionals are in x2c-TZVPPall with added diffuse functions, and the VV10 and rVV10 terms are evaluated on densities that were converged without them. Whatever the cluster leaves out, such as most of a molecule's binding by dispersion, stays the hybrid's. As a test of the cut, the change from r²SCAN+rVV10 to HSE06-D3(BJ) in the barrier differs by 0.02 eV between cluster and slab, or 2% of that value. In six steps of deposition, ωB97M-V's values on a cluster lay a mean 0.07 eV (6%) from its values on the whole slab in our DFT code, mostly binding more, and 0.19 eV (25%) for one adsorption.", "zero_point_terms": "They are harmonic, from the vibrations of 17 atoms at and around the reacting bonds, with all the others held. DFT's are from central differences of 0.03 Å, which soften the turning of an X–H, so that a free H₂'s or HF's reads up to about 200i cm⁻¹. "}, "known_errors": ["Where 17 saddles from the same search were set against experiments, mostly for small molecules on silicon and metals, r²SCAN+rVV10's energy from the gas was off by 0.38 eV on average (70% of their mean size), and too low in 16. Against seven measured activation energies of eliminations from silanes, halodisilanes and germanes in the gas, r²SCAN+rVV10 with zero-point terms was off by 0.18 eV on average (8%), and missed our mark on the changes between like reactions (0.28 eV off, or about 100% of their mean size). On those molecules ωB97M-V (7%) and CCSD(T) (5%) met our marks. The highest step of one atom's removal didn't predict the measured activation energies of eight whole etches of Si and SiO₂, and missed our mark. Three of those, all by halogens or their atoms, had a stage for which no path to a stable product was found, and the other five were off by 0.8 eV on average (about 80%). These checks, and any counts of repeated searches, are from calculations in our DFT code, another code. The quickest 26 of 28 steps that were searched afresh in both codes had the same sort of outcome, though in one a search found only a part of the path. Their r²SCAN+rVV10 barriers and other energies differed by a mean 0.018 eV (under 2%), and by at most 0.05 eV but for two reaction energies (0.13 and 0.28 eV), whose searches probably found different products. The other 2 weren't compared.", "In a random 44 steps with a whole barrier, a harder search from another seed moved that by a mean 0.04 eV (3%), and lowered no highest saddle by over 0.05 eV, but in two it found only a barrier 0.3 or 0.5 eV (5 or 48%) higher. Of eight with a partial or stray path, it lowered one by 1.05 eV (75% of those barriers' mean). Of 11 with no barrier, it gave a saddle in one. ", "Energies are electronic ones, extrapolated to no smearing, with no zero-point, thermal or entropy terms and no spin–orbit coupling. They hold for this slab and coverage, and the slab's size wasn't varied for this case.", "A lower adsorbed form may still lie nearby. ", "A surface that earlier steps prepared may not be in its lowest form. "], "doubts": ["The alloy is one random arrangement, with each layer half Ge and every dimer Si–Ge, whereas Ge gathers at a real face."], "reacting_bonds": {"mechanism_searched": "The reacting Si atom gains OH, and the Ge atom from which it parts gains H. The proton goes by way of a second H₂O, which takes it and gives up one of its own.", "site_and_mechanism": "by a relay", "bonds_to_form": ["Si49–O85", "O88–H86", "Ge41–H89"], "bonds_to_break": ["O85–H86", "O88–H89", "Si49–Ge41"]}, "outcome": "One saddle was found on the path.", "values": [{"quantity": "barrier", "definition": "The energy of the saddle less that of the adsorbed complex. The path itself starts 0.37 eV above the latter, and no barrier between those two was calculated.", "eV": {"r²SCAN+rVV10": 1.2, "HSE06-D3(BJ)": 1.35, "rev-vdW-DF2": 1.26, "RPBE": 1.64, "ωB97M-V on a cluster": 1.3}, "agreement": "The slab's 3 methods with dispersion span 0.15 eV, or 13% of r²SCAN+rVV10's value.", "zero_point_term_to_add_eV": {"r²SCAN+rVV10": -0.04}}, {"quantity": "saddle's energy from the gas", "definition": "The energy of the saddle less that of the reactants apart. It's negative where the saddle lies below the gas's level.", "eV": {"r²SCAN+rVV10": 0.1, "HSE06-D3(BJ)": 0.31, "rev-vdW-DF2": 0.22, "RPBE": 1.17, "ωB97M-V on a cluster": 0.32}, "agreement": "The slab's 3 methods with dispersion agree on the sign, and span 0.21 eV. RPBE, without dispersion, has the same sign as r²SCAN+rVV10.", "zero_point_term_to_add_eV": {"r²SCAN+rVV10": 0.17}}, {"quantity": "reverse barrier", "definition": "The energy of the saddle less that of the path's end.", "eV": {"r²SCAN+rVV10": 1.15, "HSE06-D3(BJ)": 1.14, "rev-vdW-DF2": 1.03, "RPBE": 1.2, "ωB97M-V on a cluster": 1.34}, "agreement": "The slab's 3 methods with dispersion span 0.12 eV, or 10% of r²SCAN+rVV10's value.", "zero_point_term_to_add_eV": {"r²SCAN+rVV10": 0.07}}, {"quantity": "adsorption energy", "definition": "The energy of the adsorbed complex less that of the reactants apart. It's negative where the gas binds, before it reacts. Only places near the reacting sites were searched.", "eV": {"r²SCAN+rVV10": -1.1, "HSE06-D3(BJ)": -1.04, "rev-vdW-DF2": -1.04, "RPBE": -0.47, "ωB97M-V on a cluster": -0.98}, "agreement": "The slab's 3 methods with dispersion agree on the sign, and span 0.06 eV, or 5% of r²SCAN+rVV10's value. RPBE, without dispersion, has the same sign as r²SCAN+rVV10.", "zero_point_term_to_add_eV": {"r²SCAN+rVV10": 0.21}}, {"quantity": "reaction energy", "definition": "The energy of the products apart less that of the reactants apart. It's negative where the step releases energy. The surface after was relaxed from this path's end, and may not be in its lowest form.", "eV": {"r²SCAN+rVV10": -0.7, "HSE06-D3(BJ)": -0.53, "rev-vdW-DF2": -0.52, "RPBE": -0.06, "ωB97M-V on a cluster": -0.72}, "agreement": "The slab's 3 methods with dispersion agree on the sign, and span 0.18 eV, or 26% of r²SCAN+rVV10's value. RPBE, without dispersion, has the same sign as r²SCAN+rVV10.", "zero_point_term_to_add_eV": {"r²SCAN+rVV10": 0.02}}, {"quantity": "reaction energy before anything leaves", "definition": "The energy of the path's end less that of the reactants apart.", "eV": {"r²SCAN+rVV10": -1.04, "HSE06-D3(BJ)": -0.83, "rev-vdW-DF2": -0.82, "RPBE": -0.03, "ωB97M-V on a cluster": -1.02}, "agreement": "The slab's 3 methods with dispersion agree on the sign, and span 0.22 eV, or 21% of r²SCAN+rVV10's value.", "zero_point_term_to_add_eV": {"r²SCAN+rVV10": 0.1}}, {"quantity": "desorption energy of what leaves", "definition": "The energy of the products apart less that of the path's end. It includes the surface's relaxation afterwards, and no barrier to it was searched for.", "eV": {"r²SCAN+rVV10": 0.35, "HSE06-D3(BJ)": 0.3, "rev-vdW-DF2": 0.3, "RPBE": -0.03, "ωB97M-V on a cluster": 0.3}, "agreement": "The slab's 3 methods with dispersion agree on the sign, and span 0.05 eV, or 14% of r²SCAN+rVV10's value.", "zero_point_term_to_add_eV": {"r²SCAN+rVV10": -0.08}}], "rate_constants": {"about": "log₁₀ of rates in s⁻¹ over one saddle at one site, by harmonic transition-state theory. Each takes its method's energies, and r²SCAN+rVV10's quantum vibrations of the atoms that the zero-point terms cover, with those under 50 cm⁻¹ raised to that. The spread is that of the methods with dispersion. It isn't the whole error, since tunnelling, other paths, anharmonic motion and the other atoms' entropy are left out. None is given where a barrier is too low for the theory, or from a molecule that the method binds by under 3kT. They haven't been checked against measurements, and aren't rates of growth or etching.", "tables": [{"of": "From the adsorbed complex over the saddle. The molecule can desorb instead, so this doesn't rank gases by how readily they react.", "rates": [{"celsius": 25, "log10_per_second": {"r²SCAN+rVV10": -7.9, "HSE06-D3(BJ)": -10.4, "rev-vdW-DF2": -8.8, "RPBE": -15.2, "ωB97M-V on a cluster": -9.5}, "spread_in_decades": 2.5}, {"celsius": 250, "log10_per_second": {"r²SCAN+rVV10": 0.4, "HSE06-D3(BJ)": -1.1, "rev-vdW-DF2": -0.2, "RPBE": -3.8, "ωB97M-V on a cluster": -0.6}, "spread_in_decades": 1.5}, {"celsius": 600, "log10_per_second": {"r²SCAN+rVV10": 4.7, "HSE06-D3(BJ)": 3.9, "rev-vdW-DF2": 4.4, "RPBE": 2.2, "ωB97M-V on a cluster": 4.2}, "spread_in_decades": 0.8}]}, {"of": "Backwards from the path's end over the saddle. The molecule can desorb instead, so this doesn't rank gases by how readily they react.", "rates": [{"celsius": 25, "log10_per_second": {"r²SCAN+rVV10": -8.8, "HSE06-D3(BJ)": -8.6, "rev-vdW-DF2": -6.9, "RPBE": null, "ωB97M-V on a cluster": -12.0}, "spread_in_decades": 5.1}, {"celsius": 250, "log10_per_second": {"r²SCAN+rVV10": -0.2, "HSE06-D3(BJ)": -0.2, "rev-vdW-DF2": 0.8, "RPBE": null, "ωB97M-V on a cluster": -2.1}, "spread_in_decades": 2.9}, {"celsius": 600, "log10_per_second": {"r²SCAN+rVV10": 4.2, "HSE06-D3(BJ)": null, "rev-vdW-DF2": null, "RPBE": null, "ωB97M-V on a cluster": null}}]}]}, "notes": ["Where two minima follow each other on the path, the saddle between them wasn't located. They can differ in conformation or in bonding.", "A separate search over sites and conformers found no product of this equation alone that lies more than 0.05 eV below this path's.", "The first search's path had its top at +0.20 eV from the reactants apart in r²SCAN+rVV10, and a saddle at which none of the step's bonds was clearly changing. So the search was repeated from another seed. This record gives the second path. The first's reaction energy is -0.62 eV."], "states": {"about": "All of these are r²SCAN+rVV10's, unless a key names another method. An atom's number is its place in the cell, and a bonded neighbour is any atom within about 1.3 times the sum of the covalent radii, which at a saddle can be a mere contact. Energies count from the surface before the step, with any arriving gas far away. An imaginary wavenumber is from DFT's curvature along a direction that the optimiser's model gave, so its size is roughly a lower limit. Stiff vibrations are the harmonic ones above 1300 cm⁻¹, of the atoms around the reacting bonds alone. A slab's gap and edges are those of the whole thin slab at its k-points, surface states and underside included, so they aren't the material's own. Those points omit Γ, so they can overstate even the slab's gap, and serve only to compare states. Where a molecule has no bound empty level, its LUMO is a state of its box. The dipole is the whole cell's, and is positive where its positive end is on top. Bader's charges are left out where their basins were doubtful, and on a slab with covalent bonds between like atoms, where their signs can mislead. Hirshfeld's are on another scale, and are usually several times smaller. ", "in_order": [{"state": "the surface before the step", "is": "a minimum", "lengths_Å": {"Si49–Ge41": 2.4}, "stiff_vibrations_per_cm": [2080, 3654, 3802], "bonded_neighbours_Å": {"Ge41": "Si49 2.40, Ge36 2.43, Ge56 2.45, Ge33 2.45", "Si49": "O82 1.64, O80 1.65, Si42 2.36, Ge41 2.40"}, "hirshfeld_charges_e": {"Ge41": -0.02, "Si49": 0.3}, "gap_eV": {"r²SCAN+rVV10": 1.71, "HSE06-D3(BJ)": 2.1}, "band_edges_from_the_vacuum_eV": {"r²SCAN+rVV10": {"highest_filled": -4.97, "lowest_empty": -3.26}, "HSE06-D3(BJ)": {"highest_filled": -5.21, "lowest_empty": -3.1}}, "dipole_e_Å": 0.06}, {"state": "the first arriving gas", "is": "a molecule of H₂O", "lengths_Å": {"O85–H86": 0.96}, "stiff_vibrations_per_cm": [1629, 3778, 3882], "bonded_neighbours_Å": {"O85": "H86 0.96, H87 0.96", "H86": "O85 0.96"}, "hirshfeld_charges_e": {"O85": -0.31, "H86": 0.15}, "homo_lumo_gap_eV": {"r²SCAN+rVV10": 7.19, "HSE06-D3(BJ)": 7.95}}, {"state": "the second arriving gas", "is": "a molecule of H₂O", "lengths_Å": {"O88–H89": 0.96}, "stiff_vibrations_per_cm": [1629, 3778, 3882], "bonded_neighbours_Å": {"O88": "H89 0.96, H90 0.96", "H89": "O88 0.96"}, "hirshfeld_charges_e": {"O88": -0.31, "H89": 0.15}, "homo_lumo_gap_eV": {"r²SCAN+rVV10": 7.19, "HSE06-D3(BJ)": 7.95}}, {"state": "the adsorbed complex", "is": "a minimum off the path, the lowest that was found with the gas whole, which may lie at another site", "energy_eV": -1.1, "lengths_Å": {"O88–H86": 3.21, "O85–H86": 0.96, "O88–H89": 0.99, "O88–H81": 1.66, "H87–O82": 1.81}, "bonded_neighbours_Å": {"H81": "O80 1.00", "O82": "H84 0.97, Si49 1.67", "O85": "H86 0.96, H87 0.98", "H86": "O85 0.96", "H87": "O85 0.98", "O88": "H90 0.96, H89 0.99", "H89": "O88 0.99"}, "hirshfeld_charges_e": {"H81": 0.1, "O82": -0.26, "O85": -0.25, "H86": 0.17, "H87": 0.12, "O88": -0.25, "H89": 0.11}, "gap_eV": {"r²SCAN+rVV10": 1.71, "HSE06-D3(BJ)": 2.11}, "dipole_e_Å": 0.16}, {"state": "the path's start", "is": "a minimum", "energy_eV": -0.73, "lengths_Å": {"Si49–O85": 3.49, "O88–H86": 1.94, "Ge41–H89": 4.55, "O85–H86": 0.97, "O88–H89": 0.96, "Si49–Ge41": 2.39}}, {"state": "intermediate 1", "is": "a minimum", "energy_eV": -0.57, "lengths_Å": {"Si49–O85": 2.12, "O88–H86": 1.66, "Ge41–H89": 4.35, "O85–H86": 1.0, "O88–H89": 0.96, "Si49–Ge41": 2.43}}, {"state": "the saddle", "is": "a saddle", "energy_eV": 0.1, "lengths_Å": {"Si49–O85": 1.66, "O88–H86": 0.99, "Ge41–H89": 2.15, "O85–H86": 1.85, "O88–H89": 1.05, "Si49–Ge41": 3.63}, "angles_deg": {"H86–O85–Si49": 112, "Ge41–Si49–O85": 63, "O85–H86–O88": 128, "H89–O88–H86": 98, "O88–H89–Ge41": 162, "Si49–Ge41–H89": 59}, "bonded_neighbours_Å": {"Ge41": "Ge36 2.43, Ge33 2.48, Ge56 2.48", "Si49": "O80 1.64, O85 1.66, O82 1.69, Si42 2.34", "O85": "H87 0.97, Si49 1.66", "H86": "O88 0.99", "O88": "H86 0.99, H90 1.04, H89 1.05", "H89": "O88 1.05"}, "hirshfeld_charges_e": {"Ge41": -0.09, "Si49": 0.4, "O85": -0.27, "H86": 0.18, "O88": -0.1, "H89": 0.1}, "gap_eV": {"r²SCAN+rVV10": 1.43, "HSE06-D3(BJ)": 1.78}, "dipole_e_Å": 0.32}, {"state": "the path's end", "is": "a minimum", "energy_eV": -1.04, "lengths_Å": {"Si49–O85": 1.64, "O88–H86": 0.96, "Ge41–H89": 1.53, "O85–H86": 4.03, "O88–H89": 3.2, "Si49–Ge41": 3.74}, "stiff_vibrations_per_cm": [1647, 2076, 2093, 3607, 3680, 3784, 3793, 3826], "bonded_neighbours_Å": {"Ge41": "H89 1.53, Ge36 2.40, Ge56 2.42, Ge33 2.44", "Si49": "O85 1.64, O80 1.65, O82 1.65, Si42 2.37", "O85": "H87 0.97, Si49 1.64", "H86": "O88 0.96", "O88": "H86 0.96, H90 0.97", "H89": "Ge41 1.53"}, "hirshfeld_charges_e": {"Ge41": 0.06, "Si49": 0.41, "O85": -0.28, "H86": 0.15, "O88": -0.28, "H89": -0.07}, "gap_eV": {"r²SCAN+rVV10": 1.79, "HSE06-D3(BJ)": 2.19}, "dipole_e_Å": 0.06}, {"state": "the surface after the step", "is": "a minimum", "lengths_Å": {"Si49–O85": 1.64, "Ge41–H89": 1.54, "Si49–Ge41": 3.76}, "stiff_vibrations_per_cm": [2044, 2096, 3703, 3707, 3798], "bonded_neighbours_Å": {"Ge41": "H89 1.54, Ge36 2.40, Ge56 2.42, Ge33 2.44", "Si49": "O82 1.63, O85 1.64, O80 1.65, Si42 2.36", "O85": "H87 0.97, Si49 1.64", "H89": "Ge41 1.54"}, "hirshfeld_charges_e": {"Ge41": 0.05, "Si49": 0.41, "O85": -0.28, "H89": -0.07}, "gap_eV": {"r²SCAN+rVV10": 1.79, "HSE06-D3(BJ)": 2.19}, "band_edges_from_the_vacuum_eV": {"r²SCAN+rVV10": {"highest_filled": -5.16, "lowest_empty": -3.37}, "HSE06-D3(BJ)": {"highest_filled": -5.39, "lowest_empty": -3.21}}, "dipole_e_Å": -0.05}, {"state": "the leaving gas", "is": "a molecule of H₂O", "lengths_Å": {"O88–H86": 0.96}, "stiff_vibrations_per_cm": [1630, 3778, 3881], "bonded_neighbours_Å": {"H86": "O88 0.96", "O88": "H90 0.96, H86 0.96"}, "hirshfeld_charges_e": {"H86": 0.15, "O88": -0.31}, "homo_lumo_gap_eV": {"r²SCAN+rVV10": 7.2, "HSE06-D3(BJ)": 7.96}}]}, "structures": {"about": "Positions in Å of the reacting groups and the atoms that hold them, with the vacuum along +z. The minima and saddles are r²SCAN+rVV10's. The slab is periodic in its plane, so two bonded atoms may be printed a cell apart.", "the path's start": "Ge33 2.70 5.48 12.62; Ge36 5.56 2.85 12.48; Ge41 4.16 4.12 14.03; Si42 6.98 6.89 13.81; Si49 5.54 5.68 15.21; Ge56 3.24 2.16 15.17; O80 4.67 6.81 16.06; O82 6.30 4.79 16.38; O85 2.40 5.16 16.67; H86 2.92 4.63 17.31; H87 2.92 5.97 16.61; O88 4.40 3.86 18.30; H89 4.40 2.91 18.41; H90 5.13 4.05 17.68", "the saddle": "Ge33 2.81 5.41 12.67; Ge36 5.53 2.82 12.45; Ge41 4.42 4.20 14.12; Si42 6.94 6.99 13.93; Si49 5.89 6.93 16.02; Ge56 3.24 2.22 15.03; O80 5.89 8.46 16.60; O82 6.71 5.87 17.06; O85 4.33 6.49 16.41; H86 4.28 4.87 17.29; H87 3.72 7.25 16.49; O88 4.93 4.13 17.24; H89 4.87 3.96 16.21; H90 5.81 4.69 17.29", "the path's end": "Ge33 2.74 5.49 12.61; Ge36 5.56 2.74 12.38; Ge41 4.18 3.99 13.90; Si42 6.94 6.97 13.96; Si49 5.74 6.68 15.98; Ge56 3.24 2.16 15.17; O80 5.74 8.19 16.64; O82 6.46 5.58 16.97; O85 4.14 6.32 15.99; H86 4.73 2.86 17.97; H87 3.60 7.03 16.38; O88 5.45 2.92 17.33; H89 5.29 4.70 14.68; H90 5.66 3.87 17.28"}, "run_times": ["relaxations with the learned potential PET-MAD and D3(BJ), 2 runs (81 to 84 atoms): 56 to 186 s each on 8 vCPUs (AMD EPYC).", "search for the lowest product with the learned potential PET-MAD and D3(BJ), 3 runs (84 to 90 atoms): 263 to 425 s each on 16 vCPUs (AMD EPYC).", "search for the step's paths with the learned potential PET-MAD and D3(BJ), 2 runs (90 atoms): 5,543 to 8,325 s each on 16 vCPUs (AMD EPYC).", "starts for a second search with the learned potential PET-MAD and D3(BJ), 2 runs (90 atoms): 165 to 224 s each on 8 vCPUs (AMD EPYC).", "searches for saddles and their ends with a learned potential, and not DFT, 2 runs (90 atoms): 46 to 144 s each on one shared H100.", "first guesses at the step's saddles with the learned potential PET-MAD and D3(BJ) (87 atoms): 299 s on 16 vCPUs (AMD EPYC).", "relaxations with a learned potential, and not DFT (87 atoms): 37 s on one shared H100.", "checks of the proposed structures with the learned potential PET-MAD and D3(BJ) (87 atoms): 31 s on 8 vCPUs (AMD EPYC).", "single points on a second search's paths with the learned potential PET-MAD and D3(BJ) (90 atoms): 58 s on 4 vCPUs (AMD EPYC).", "search for adsorbed complexes with the learned potential PET-MAD and D3(BJ), 2 runs (90 atoms): 877 to 986 s each on 16 vCPUs (AMD EPYC).", "single points of a molecule or a capped cluster in HSE06-D3(BJ), ωB97M-V, r²SCAN+rVV10, in a triple-zeta basis, in PySCF, 5 runs (22 to 28 atoms): 172 to 569 s each on 16 vCPUs (AMD EPYC, Intel Xeon).", "single points of a molecule or a capped cluster in HSE06-D3(BJ), ωB97M-V, r²SCAN+rVV10, in a triple-zeta basis, in PySCF, 2 runs (3 atoms): 11 to 12 s each on 8 vCPUs (AMD EPYC, Intel Xeon)."]}